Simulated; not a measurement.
{"formula": "CdZn4Se4S", "space_group": "Imm2", "property": "point defect", "of": {"defect": "Li on Zn's site", "site": ["Zn", "4d", 0, 0.4007, 0.0198]}, "method": {"name": "r²SCAN supercell at one k-point, searched from several starting structures in PBEsol, corrected for its size, and set against HSE06's band edges", "program": "VASP 6.6.1, with our DFT code for the band edges and the permittivity, and pydefect 0.10.1 for the correction", "known_error": "Twenty-four acceptors' levels were 0.26 eV from measured ones on average, and mostly too deep; formation energies were 0.5 eV off for Schottky and Frenkel pairs, nearly all in halides, and a like calculation of neutral oxygen vacancies was 0.8 eV off."}, "notes": ["Only the nearest neighbours are listed, so longer bonds may be left out.", "The remaining notes are on the crystal's structure and ground state.", "The gap in r²SCAN is typically 20 to 30% too narrow, by our tests."], "caution": "Some of these results are doubtful; see the notes after them.", "values": {"host_band_gap_eV": 2.3, "stable_charges": [0, -1], "transition_levels": [{"charges": "0/-1", "above_valence_band_eV": 0.07, "below_conduction_band_eV": 2.23, "kind": "shallow acceptor"}], "formation_energy_with_fermi_level_at_valence_band_top_eV": {"0": 1.16, "-1": 1.24}, "formation_energy_with_fermi_level_in_mid_gap_eV": 0.09, "growth_for_these_energies": {"favours_the_defect": "most", "chemical_potentials_from_elements_at_0_K_eV": {"Li": -2.14, "Zn": -1.7}, "in_equilibrium_with": ["the phases into which the crystal would decompose, in its place", "elemental Se", "solid ZnSe from the Materials Project", "solid Li₂Se from the Materials Project"]}}, "structure": {"cell": {"a": 4.03, "b": 20.11, "c": 5.722}, "sites": [["Cd", "2a", 0, 0, 0], ["Zn", "4d", 0, 0.203, 0.0213], ["Zn", "4d", 0, 0.4007, 0.0198], ["Se", "4d", 0, 0.105, 0.2758], ["Se", "4d", 0, 0.3016, 0.2743], ["S", "2b", 0, 0.5, 0.2309]], "relaxed_in": "r²SCAN", "starting_structure": "a calculated one from the Materials Project"}, "ground_state": {"method": "r²SCAN", "program": "our DFT code", "energy_above_hull_meV_per_atom": 13, "magnetic_order": "none"}, "notes_on_the_results": {"notes": ["Charges from +1 to −1 were calculated, in a supercell of 50 atoms whose images lie 9.9 Å apart. There, at one mean-value k-point, away from Γ, VASP relaxed ten defect structures with PBEsol, and then, with r²SCAN, the best at each charge that the defect held. A relaxation stops, often at its first step in the second functional, once it is predicted to gain under 4 meV more in the first or 8 meV in the second, and that gain is counted. One that runs out of steps may have up to 50 meV left. The size correction (after Kumagai and Oba) uses a static permittivity of 9.5. Of two sites it is on the one that is lowest at a charge of −1, by 0.02 eV in PBEsol. Its other charges were started only there, and on another site its levels may differ.", "Aligned by the mean electrostatic potential, HSE06's valence-band top lies 0.34 eV below r²SCAN's, and its conduction-band bottom 0.21 eV above r²SCAN's, whose gap is 1.75 eV with the supercell's settings. Unless it is said below, a deep level stays put while those edges move, so its depth changes by that edge's shift.", "The level (0/−1) is shallow: no deeper state of its hole was found by a search that began in PBEsol, and a hydrogen-like model with a calculated band mass of 0.47 free-electron masses binds it by roughly 0.071 eV.", "At a charge of −1, it has 1 S at 2.36 Å and 3 Se at 2.49 Å, where Zn had 1 S at 2.33 Å and 3 Se at 2.46 Å.", "These energies put the crystal 13 meV per atom above its competing phases of other formulas, which is within the functional's error, so it is taken as level with them, which narrows the chemical potentials' range or fixes them.", "With the Fermi level at the valence-band top, the formation energy is 1.97 eV at a charge of +1. By these runs that charge is never stable, and in a larger cell the defect may not keep it.", "With the Fermi level less than 1.06 eV below the conduction-band bottom its energy is below zero, so it would form until it had pushed the Fermi level back."]}, "run_times": {"this_property": ["Our DFT code, r²SCAN single point (10 atoms, 40 k-points): 6 s on 4 vCPUs (AMD EPYC 9R45).", "Our DFT code, HSE06 single point (10 atoms, 48 k-points): 54 s on 16 vCPUs (Intel Xeon).", "Our DFT code, r²SCAN single point with band energies (10 atoms, 100 k-points, bands at 4 k-points): 33 s on 4 vCPUs (Intel Xeon Platinum 8259CL).", "Our DFT code, r²SCAN DFPT Γ-point phonons, permittivity and Born charges with their ground state (10 atoms, 60 k-points, 405-point k-mesh for the density and further k-points of its own for the field's response): 6.5 min on 4 vCPUs (Intel Xeon 6975P-C).", "pydefect, finite-size charge corrections, 9 runs: 2 to 3 s each on 4 vCPUs (AMD EPYC), summing to 22 s.", "Its runs, timed or not, include those on the perfect crystal, and any on an element, but not those behind its hull of competing phases."]}}